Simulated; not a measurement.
{"material": "MoSTe on PdSe₂", "family": "stacked monolayers of transition-metal dichalcogenides", "design": {"first": "PdSe2", "second": "MoSTe"}, "what": "The band offsets of one monolayer on another. The barrier for an electron is the second sheet's conduction edge less the first's, and for a hole the first's valence edge less the second's. Where a sheet's two faces are of different elements, the one named last faces the other sheet. A polar sheet's free structure may be given either way up. No sheet's stability was tested. Structures are Cartesian, in Å.", "method": "Each free sheet is relaxed in r²SCAN+rVV10 within its structure type, after a rough relaxation in PBEsol. Its band edges against the vacuum are HSE06's, with r²SCAN's shift by spin–orbit coupling. A slightly strained common cell, relaxed in r²SCAN+rVV10, adds the dipole that joining makes. It stands for a twisted or incommensurate stack, on which the spacing and binding depend. The sheets' mixing of states and screening of each other are left out, as are excitons, and an alloy is one ordered cell. All is in VASP, without spin polarisation.", "check_against_measurements": {"summary": "Five measured barriers for electrons, all between dichalcogenides of Mo, W or Pt, were missed by 0.07 eV on average, and the difference between two that share a sheet by 0.13 eV, against 0.29 for predicting no change. Three are differences of excitons' energies that neglect their binding, so are probably too small (Baranowski 2017, Catanzaro 2023, Zhao 2024), one is converted from a valence offset (Li 2021, with Goryca 2019's gaps), and the only one from tunnelling spectra was missed by 0.26 eV (Zhang 2025). No polar sheet, no sheet of Zr, Hf or Pd, and no gap or binding energy was checked.", "properties": {"barrier for electrons": {"bar": "missed, with only five measured junctions and four independent changes, where it asks for six of each (their error in a change was 0.13 eV, against 0.29 for predicting none)", "least_change_taken_as_resolved": "0.3 eV"}}, "failed": {"barrier for holes": "an error in a change of 1.12 eV, against a bar of 0.35 and 1.07 for predicting no change, mostly through three doubtful measurements among nine"}}, "first": {"name": "PdSe2", "formula": "PdSe2", "structure_type": "pentagons, like PdSe₂", "edges_against_the_facing_vacuum_eV": {"r2SCAN": {"valence": -5.602, "conduction": -3.962}, "HSE06": {"valence": -6.01, "conduction": -3.734}, "HSE06_with_spin_orbit_shift": {"valence": -6.001, "conduction": -3.749}}, "edges_in_this_cell's_zone": ["0.42 Å⁻¹ from Γ", "0.58 Å⁻¹ from Γ"], "gap_eV": 2.252, "least_direct_gap_eV": 2.351, "vacuum_rise_from_far_to_facing_side_eV": 0.0, "before_relaxing": {"symbols": ["Pd", "Pd", "Se", "Se", "Se", "Se"], "cell": [[5.7498, 0.0, 0.0], [0.0, 5.8793, 0.0], [0.0, 0.0, 15.3986]], "positions": [[0.0, 0.0, 7.6993], [2.8749, 2.93965, 7.6993], [2.242422, -0.67612, 7.0], [-2.242422, 0.67612, 8.3986], [0.632478, 2.26353, 7.0], [-0.632478, -2.26353, 8.3986]]}, "relaxed": {"symbols": ["Pd", "Pd", "Se", "Se", "Se", "Se"], "cell": [[5.646176, 0.0, 0.0], [0.0, 5.847984, 0.0], [0.0, 0.0, 15.520992]], "positions": [[0.0, 0.0, 7.760496], [2.823088, 2.923992, 7.760496], [2.21653, 5.15414, 7.0], [3.429645, 0.693845, 8.520992], [0.606557, 2.230148, 7.0], [5.039618, 3.617837, 8.520992]]}}, "second": {"name": "MoSTe", "formula": "MoTeS", "structure_type": "trigonal prisms, like MoS₂", "edges_against_the_facing_vacuum_eV": {"r2SCAN": {"valence": -4.525, "conduction": -3.407}, "HSE06": {"valence": -4.752, "conduction": -3.243}, "HSE06_with_spin_orbit_shift": {"valence": -4.738, "conduction": -3.248}}, "edges_in_this_cell's_zone": ["0.06 Å⁻¹ from Γ", "K"], "gap_eV": 1.49, "least_direct_gap_eV": 1.747, "vacuum_rise_from_far_to_facing_side_eV": -1.564, "before_relaxing": {"symbols": ["S", "Mo", "Te"], "cell": [[3.1571, 0.0, 0.0], [-1.57855, 2.734129, 0.0], [0.0, 0.0, 17.622371]], "positions": [[-0.0, 1.822753, 7.0], [0.0, 0.0, 8.576602], [-0.0, 1.822753, 10.622371]]}, "relaxed": {"symbols": ["S", "Mo", "Te"], "cell": [[3.353592, 0.0, 0.0], [-1.676796, 2.904296, 0.0], [0.0, 0.0, 17.358721]], "positions": [[-0.0, 1.936197, 7.0], [-0.0, 0.0, 8.468787], [-0.0, 1.936197, 10.358721]]}}, "alignment": "type II, with electrons in PdSe₂ and holes in MoSTe, 1.14 eV apart", "barriers_from_first_into_second_eV": {"electron": 0.349, "hole": -1.111}, "stack": {"principal_strains": [[0.0175, -0.0246], [0.0265, -0.0167]], "spacing_A": 3.525, "rigid_binding_meV_per_A2": 16.4, "rise_of_second_sheet_by_the_dipole_eV": -0.152, "before_relaxing": {"symbols": ["Pd", "Pd", "Se", "Se", "Se", "Se", "Pd", "Pd", "Se", "Se", "Se", "Se", "Pd", "Pd", "Se", "Se", "Se", "Se", "Pd", "Pd", "Se", "Se", "Se", "Se", "Pd", "Pd", "Se", "Se", "Se", "Se", "Pd", "Pd", "Se", "Se", "Se", "Se", "S", "Mo", "Te", "S", "Mo", "Te", "S", "Mo", "Te", "S", "Mo", "Te", "S", "Mo", "Te", "S", "Mo", "Te", "S", "Mo", "Te", "S", "Mo", "Te", "S", "Mo", "Te", "S", "Mo", "Te", "S", "Mo", "Te", "S", "Mo", "Te", "S", "Mo", "Te", "S", "Mo", "Te", "S", "Mo", "Te", "S", "Mo", "Te", "S", "Mo", "Te", "S", "Mo", "Te", "S", "Mo", "Te", "S", "Mo", "Te"], "cell": [[12.408095, 0.0, 0.0], [4.648267, 15.847155, 0.0], [0.0, 0.0, 22.308713]], "positions": [[12.145619, 13.205962, 7.760496], [10.983552, 9.244174, 7.760496], [12.497516, 7.513457, 7.0], [9.46959, 10.97489, 8.520992], [12.60448, 10.907769, 7.0], [9.362626, 7.580577, 8.520992], [7.234876, 10.56477, 7.760496], [6.07281, 6.602981, 7.760496], [7.586773, 4.872264, 7.0], [4.558847, 8.333697, 8.520992], [7.693737, 8.266577, 7.0], [4.451883, 4.939385, 8.520992], [9.821486, 5.282385, 7.760496], [8.659419, 1.320596, 7.760496], [14.82165, 15.437034, 7.0], [7.145457, 3.051312, 8.520992], [10.280347, 2.984192, 7.0], [11.686759, 15.504154, 8.520992], [2.324133, 7.923577, 7.760496], [1.162067, 3.961789, 7.760496], [2.676031, 2.231072, 7.0], [12.056199, 5.692505, 8.520992], [2.782994, 5.625385, 7.0], [11.949236, 2.298192, 8.520992], [4.910743, 2.641192, 7.760496], [8.396943, 14.526558, 7.760496], [9.910907, 12.795842, 7.0], [2.234714, 0.41012, 8.520992], [5.369604, 0.343, 7.0], [6.776016, 12.862962, 8.520992], [0.0, 0.0, 7.760496], [3.4862, 11.885366, 7.760496], [5.000164, 10.154649, 7.0], [14.380333, 13.616082, 8.520992], [5.107128, 13.548962, 7.0], [14.273369, 10.22177, 8.520992], [14.523635, 13.375962, 15.308713], [14.031925, 15.224797, 13.839926], [14.523635, 13.375962, 11.949992], [11.189198, 12.583605, 15.308713], [10.697488, 14.432439, 13.839926], [11.189198, 12.583605, 11.949992], [13.593982, 10.206532, 15.308713], [13.102272, 12.055366, 13.839926], [13.593982, 10.206532, 11.949992], [7.854761, 11.791247, 15.308713], [7.363051, 13.640081, 13.839926], [7.854761, 11.791247, 11.949992], [10.259544, 9.414174, 15.308713], [9.767834, 11.263008, 13.839926], [10.259544, 9.414174, 11.949992], [12.664328, 7.037101, 15.308713], [12.172618, 8.885935, 13.839926], [12.664328, 7.037101, 11.949992], [4.520323, 10.998889, 15.308713], [4.028613, 12.847724, 13.839926], [4.520323, 10.998889, 11.949992], [6.925107, 8.621816, 15.308713], [6.433397, 10.47065, 13.839926], [6.925107, 8.621816, 11.949992], [9.329891, 6.244743, 15.308713], [8.838181, 8.093577, 13.839926], [9.329891, 6.244743, 11.949992], [11.734675, 3.86767, 15.308713], [11.242965, 5.716504, 13.839926], [11.734675, 3.86767, 11.949992], [3.59067, 7.829458, 15.308713], [3.09896, 9.678293, 13.839926], [3.59067, 7.829458, 11.949992], [5.995454, 5.452385, 15.308713], [5.503744, 7.30122, 13.839926], [5.995454, 5.452385, 11.949992], [8.400238, 3.075312, 15.308713], [7.908528, 4.924146, 13.839926], [8.400238, 3.075312, 11.949992], [10.805022, 0.698239, 15.308713], [10.313312, 2.547073, 13.839926], [10.805022, 0.698239, 11.949992], [2.661017, 4.660027, 15.308713], [2.169307, 6.508862, 13.839926], [2.661017, 4.660027, 11.949992], [5.065801, 2.282954, 15.308713], [4.574091, 4.131789, 13.839926], [5.065801, 2.282954, 11.949992], [12.118851, 15.753036, 15.308713], [6.978874, 1.754715, 13.839926], [12.118851, 15.753036, 11.949992], [1.731363, 1.490597, 15.308713], [1.239653, 3.339431, 13.839926], [1.731363, 1.490597, 11.949992], [8.784414, 14.960678, 15.308713], [3.644437, 0.962358, 13.839926], [8.784414, 14.960678, 11.949992], [5.449977, 14.16832, 15.308713], [0.31, 0.17, 13.839926], [5.449977, 14.16832, 11.949992]]}, "relaxed": {"symbols": ["Pd", "Pd", "Se", "Se", "Se", "Se", "Pd", "Pd", "Se", "Se", "Se", "Se", "Pd", "Pd", "Se", "Se", "Se", "Se", "Pd", "Pd", "Se", "Se", "Se", "Se", "Pd", "Pd", "Se", "Se", "Se", "Se", "Pd", "Pd", "Se", "Se", "Se", "Se", "S", "Mo", "Te", "S", "Mo", "Te", "S", "Mo", "Te", "S", "Mo", "Te", "S", "Mo", "Te", "S", "Mo", "Te", "S", "Mo", "Te", "S", "Mo", "Te", "S", "Mo", "Te", "S", "Mo", "Te", "S", "Mo", "Te", "S", "Mo", "Te", "S", "Mo", "Te", "S", "Mo", "Te", "S", "Mo", "Te", "S", "Mo", "Te", "S", "Mo", "Te", "S", "Mo", "Te", "S", "Mo", "Te", "S", "Mo", "Te"], "cell": [[12.408095, 0.0, 0.0], [4.648267, 15.847155, 0.0], [0.0, 0.0, 22.456269]], "positions": [[12.144293, 13.200708, 7.821329], [10.991314, 9.242023, 7.822352], [12.477025, 7.495221, 7.027392], [9.500719, 10.993295, 8.598096], [12.594883, 10.91954, 7.031318], [9.359026, 7.573885, 8.573398], [7.23656, 10.562201, 7.822777], [6.07959, 6.606343, 7.824427], [7.564346, 4.861647, 7.021061], [4.589013, 8.36322, 8.589126], [7.688987, 8.281271, 7.036421], [4.455868, 4.930402, 8.574156], [9.817008, 5.275443, 7.823812], [8.663113, 1.320184, 7.822482], [14.80361, 15.434089, 7.0], [7.163514, 3.072811, 8.580458], [10.274668, 2.99349, 7.043131], [11.669873, 15.492553, 8.555216], [14.734166, 7.915757, 7.818356], [1.165055, 3.95667, 7.822812], [2.652452, 2.215951, 7.022353], [12.076832, 5.702918, 8.589451], [2.776677, 5.631991, 7.044721], [11.95156, 2.280675, 8.574171], [4.906196, 2.635798, 7.816644], [8.403283, 14.520413, 7.815806], [9.890339, 12.776632, 7.026077], [2.26641, 0.42066, 8.579661], [5.35435, 0.354616, 7.016267], [6.775925, 12.848572, 8.578497], [0.000266, -0.005451, 7.820734], [15.904263, 11.887289, 7.812486], [4.985614, 10.142569, 7.01441], [14.410879, 13.651964, 8.567403], [5.105343, 13.561168, 7.041123], [14.284809, 10.211719, 8.54319], [14.531386, 13.370069, 15.455373], [14.03051, 15.232254, 13.995627], [14.526226, 13.35986, 12.12748], [11.183332, 12.580706, 15.449978], [10.687327, 14.435905, 13.981327], [11.197272, 12.581834, 12.087386], [13.600546, 10.201609, 15.456269], [13.084963, 12.062047, 14.000448], [13.586692, 10.20368, 12.124533], [7.858067, 11.788328, 15.442223], [7.354058, 13.650547, 13.978422], [7.858483, 11.788713, 12.100087], [10.253868, 9.410819, 15.447149], [9.761504, 11.271187, 13.977978], [10.267009, 9.4086, 12.09693], [12.66835, 7.032588, 15.455353], [12.159974, 8.891911, 13.999556], [12.671514, 7.046946, 12.106005], [4.525941, 10.99126, 15.447154], [4.027761, 12.848982, 13.986783], [4.523054, 10.996493, 12.085532], [6.928845, 8.61865, 15.443337], [6.423226, 10.475685, 13.979093], [6.930932, 8.620596, 12.085583], [9.330302, 6.241067, 15.446651], [8.827534, 8.099467, 13.978478], [9.337306, 6.234932, 12.100966], [11.736546, 3.867046, 15.450879], [11.236384, 5.727539, 13.987332], [11.739686, 3.873486, 12.103214], [3.597198, 7.824073, 15.446588], [3.094432, 9.685352, 13.98378], [3.586175, 7.817792, 12.105359], [5.997296, 5.448763, 15.443027], [5.498759, 7.30794, 13.978175], [6.005493, 5.449362, 12.093185], [8.404189, 3.069783, 15.449457], [7.901446, 4.928503, 13.985722], [8.416525, 3.069392, 12.106156], [10.810972, 0.69668, 15.45271], [10.309979, 2.551651, 13.985958], [10.805946, 0.690389, 12.093548], [2.669142, 4.653901, 15.449292], [2.159313, 6.512768, 13.991305], [2.652965, 4.656866, 12.095755], [5.067042, 2.281731, 15.44253], [4.564673, 4.138268, 13.974597], [5.067984, 2.278816, 12.086684], [12.118448, 15.749878, 15.449331], [6.969841, 1.764816, 13.984879], [12.136839, 15.74879, 12.119064], [1.736106, 1.484504, 15.447513], [1.229216, 3.351345, 13.993321], [1.725221, 1.498545, 12.109802], [8.787501, 14.957847, 15.443155], [3.637586, 0.969048, 13.978181], [8.788751, 14.957743, 12.087221], [5.455467, 14.163719, 15.446419], [0.296987, 0.176868, 13.986354], [5.448234, 14.172481, 12.093326]]}}, "run_times": ["r²SCAN+rVV10 relaxation of a free sheet in VASP, on 6×6 k-points (6 atoms): 1,271 s on 16 vCPUs (Intel Xeon).", "r²SCAN and HSE06 bands of a free sheet in VASP, on 8×8 k-points (6 atoms): 266 s on 16 vCPUs (AMD EPYC).", "r²SCAN bands of a free sheet with spin–orbit coupling in VASP, on 16×16 k-points (6 atoms): 505 s on 16 vCPUs (AMD EPYC).", "r²SCAN+rVV10 relaxation of a free sheet in VASP, on 10×10 k-points (3 atoms): 472 s on 16 vCPUs (Intel Xeon).", "r²SCAN and HSE06 bands of a free sheet in VASP, on 18×18 k-points (3 atoms): 262 s on 16 vCPUs (Intel Xeon).", "r²SCAN bands of a free sheet with spin–orbit coupling in VASP, on 36×36 k-points (3 atoms): 470 s on 16 vCPUs (Intel Xeon).", "r²SCAN+rVV10 search for the stack's spacing in VASP, on 2×2 k-points (96 atoms): 1,886 s on 60 vCPUs (Intel Xeon).", "r²SCAN+rVV10 relaxation of the stack in VASP, on 2×2 k-points (96 atoms): 4,805 s on 60 vCPUs (AMD EPYC).", "r²SCAN+rVV10 energy and dipole of the stack in VASP, on 2×2 k-points (96 atoms): 1,482 s on 60 vCPUs (AMD EPYC).", "r²SCAN+rVV10 energy and dipole of the stack's lower sheet in VASP, on 2×2 k-points (36 atoms): 717 s on 60 vCPUs (AMD EPYC).", "r²SCAN+rVV10 energy and dipole of the stack's upper sheet in VASP, on 2×2 k-points (60 atoms): 652 s on 60 vCPUs (Intel Xeon)."]}